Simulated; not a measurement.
{"formula": "Sr5Rh3", "space_group": "P6_3/mcm", "property": "optical response and colour of a metal", "method": {"name": "r²SCAN", "program": "dft", "known_error": "In our tests on 21 metals, its reflectance near 633 nm missed the measured one by 4 percentage points in the median, but by 19 to 28 in copper, TiN and AuAl₂, and in an earlier test by 38 in VN."}, "notes": ["The spectrum is that of independent particles, without local fields or spin–orbit coupling. The free electrons' damping isn't calculated, but taken as 0.1 eV. The transitions between bands are smeared by 0.1 eV, and their lifetimes, which would smooth peaks and dips, are left out.", "A reflectance is a flat surface's at normal incidence, and the colour is that of its mirror reflection in daylight. They and ε are means over polarisations. The film is free-standing and has that mean ε, and the sunlight is AM1.5G. The sphere is far smaller than the wavelength, and a value for a range is a mean over photon energy. The dip is the lowest clear local minimum from 390 to 750 nm, and its place is only rough.", "The lowest plasmon is taken as the first energy at which ε₁ rises through zero with an ε₂ under 2, or under 5 if that zero is sharp. The strongest peak of energy loss can lie far higher."], "values": {"unscreened_plasma_energy_of_free_electrons_eV": 2.25, "least_unscreened_plasma_energy_over_polarisations_eV": 1.52, "polarisation_of_plasmon_and_onset": "along c", "lowest_plasmon_eV": 5.83, "interband_onset_eV": null, "reflectance_percent": {"450 nm": 46, "550 nm": 45, "633 nm": 47, "650 nm": 49}, "permittivity_at_633_nm": {"ε1": -0.54, "ε2": 13}, "dip_in_reflectance": {"wavelength_nm": 560, "reflectance_percent": 45}, "interband_ε2": {"0.5 eV": 43, "0.75 eV": 38, "1 eV": 23, "1.25 eV": 22, "1.5 eV": 20, "2 eV": 12, "3 eV": 11, "5 eV": 3.0}, "plasmonic_quality_−ε1/ε2_at_633_nm": 0.04, "colour_CIELAB": {"L*": 73, "a*": 0, "b*": -1, "C*": 1}, "sunlight_absorbed_by_an_opaque_piece_percent": 47, "daylight_through_a_10_nm_film_percent": 35, "width_of_hyperbolic_range_eV": 0.0, "absorption_of_a_small_sphere_in_water_um2_per_um3": {"400 to 700 nm": 22, "700 to 1350 nm": 6.7}, "mean_interband_ε2_from_800_to_2500_nm": 29}, "structure": {"cell": {"a": 8.804, "c": 6.834}, "sites": [["Sr", "4d", "1/3", "2/3", 0], ["Sr", "6g", 0.2653, 0, 0.25], ["Rh", "6g", 0.6102, 0, 0.25]], "relaxed_in": "r²SCAN", "starting_structure": "a calculated one from the Open Quantum Materials Database"}, "ground_state": {"method": "r²SCAN", "program": "dft", "energy_above_hull_meV_per_atom": 82, "magnetic_order": "none"}, "notes_on_the_results": {"notes": ["The free electrons' plasma energy is 2.25 eV (1.5 across c and 3.2 along c). The plasmon is given for light polarised along c, where the crystal conducts best. That polarisation's ε₁ first rises through zero at 0.38 eV, but with an ε₂ of 64 that is too damped to count as a plasmon. The lowest zero that is sharp, or has little loss, is the plasmon at 5.83 eV. By axis, the lowest plasmons are: 6.42 eV (a zero at 0.17 eV is too damped) across c and 5.83 eV (a zero at 0.38 eV is too damped) along c.", "Up to 8 eV, the mean ε₂ of the transitions between bands has a local peak of 49 at 0.6 eV. For light polarised along c, the ε₂ of the transitions between bands is already over 1 at 0.3 eV, the lowest energy that is looked at, so no onset is given. A clear window, in which it stays under 1 just above the plasmon, is looked for only where the plasmon lies under 5 eV.", "At 633 nm, by axis, ε is 0.46 + 14i across c and −2.5 + 9.8i along c.", "The absorption of a small sphere of it in water has no strong, clear peak between 0.5 and 5 eV, but rises to 134 μm² per μm³ by 5 eV. The sphere's plasmon needs ε₁ near −3.5 and a small ε₂.", "From 6.75 eV to 8 eV, the highest that is looked at, ε₁ is negative for one polarisation and positive for another, and that is the widest of several such stretches. But to count as hyperbolic it has to be larger in size than ε₂ in both, and no such range is 0.05 eV wide. Within that stretch it comes nearest at 7.90 eV, where ε is −0.41 + 2.1i across c and 0.35 + 2.0i along c."]}, "run_times": {"this_property": ["r²SCAN single point with independent-particle optics (16 atoms, 175 k-points, 306 bands, k·p interpolation between the k-points): 4.7 min on 4 vCPUs (Intel Xeon)."]}}